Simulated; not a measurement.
{"property": "hyperfine couplings of a paramagnetic defect, as ESR and ENDOR would see them", "host": "β-Si₃N₄", "formula": "Si3N4", "defect": "S on a site of N", "symbol": "S_N", "charge": -2, "spin_S": "1/2", "lies_on": "site 2 of N's 2 kinds (3 Si at a mean 1.74 Å in the crystal)", "method": "Every coupling is calculated by DFT, and not measured, in the plane-wave PAW program VASP 6.6.1 (a patched build), with the tensors as in Szász, Hornos, Marsman and Gali (Phys. Rev. B 88, 075202). Each is under its method's name: the screened hybrid HSE06; DD-PBE0, an unscreened hybrid with a share of 1/ε∞ = 0.248 of exact exchange (with ε∞ from r²SCAN in our DFT code); the meta-GGA r²SCAN; or the GGA PBEsol. With less exact exchange a trapped carrier tends to spread further. The cell has 168 sites, on r²SCAN's lattice from our DFT code, with the Γ point alone, a cutoff of 400 eV and the PAW files N, S_GW and Si_GW. The starting structure and the spin came from an earlier search over sites, shapes and spins, in r²SCAN and HSE06 in our DFT code. HSE06 relaxed it at that spin, aiming at forces under 0.05 eV/Å. Each method was then made self-consistent at that one structure and spin, from HSE06's orbitals. The contact term includes VASP's perturbative term for the core's polarisation at N, which VASP finds with a GGA's potential in every method. It leaves out the frozen core's polarisation at S and Si. The calculation is scalar-relativistic, with no spin–orbit coupling, and so has no g shift and no orbital term. It has no vibrations either. Nuclear spins, moments and abundances are from EasySpin's table, after Stone (IAEA INDC(NDS)-0658 and 0650).", "lab_check": "For nuclei other than transition-metal guests' own, the method passed its check against 73 measured couplings of 45 centres: HSE06's median error in a coupling's size was 7%, with 65 within 30%. DD-PBE0's was 7%, r²SCAN's 10% and PBEsol's 19%. HSE06's median error in 16 measured quadrupole couplings' sizes was 8%, and 58 of 71 centres had the point group of their source's model. Signs weren't checked, and many of the measured values were read from abstracts or from others' tables. Another 8 measured centres have no finished calculation.", "known_error": "In tests in HSE06 on a few centres, the largest coupling of the atom with the most spin changed by up to 7% in a cell twice as large (5 centres, in SiC, AlN, Si₃N₄ and HfO₂), by up to 3% with a higher cutoff and finer grids (9 centres), and by under 1% when relaxed further (10). In the first two of those tests, weaker couplings changed by up to 11% and 6%. All of those were at the Γ point. For five more centres in smaller cells of InGaZnO₄, In₂O₃ and ZnO, three of them at a mean-value point, the higher cutoff and finer grids changed none by over 4%. In narrower gaps the spin reaches further, and the errors are larger: for Se⁺ in Si, in PBEsol, 512 sites on a mesh changed the nearest Si's coupling by about 20%, and a weaker one by over a factor of two. Each PAW file was tested on a few small radicals or free ions, against all-electron X2C in PySCF in the same functional, with the coupling's operator by our own code. Each isotope below has VASP's error in a for the worst test with s-like spin, and for the worst with pure p or d spin, whose a comes from polarisation alone, where there was such a test. Those errors are percentages of the all-electron HSE06 value, and a positive one lies on the side away from zero. With p or d spin, much of r²SCAN's and PBEsol's difference from HSE06 in a is this error in the core's treatment, so b and the atoms' spins compare the functionals more fairly. The field gradients weren't tested in that way. Quadrupole couplings of B, Zn, Ga, Ge and In may be somewhat off. Searching 47 defects again, with three times the random moves, found a state that was over 0.1 eV lower at 5 of their 154 stable charges (3%), all in oxides.", "definitions": "Couplings are for H = S·A·I, with the state's whole spin S, and include the sign of the isotope's magnetic moment. The isotropic part a is the contact term. The axial part b is half of the dipolar principal value of largest size, so an axial tensor has a + 2b along its axis and a − b across it. At g = 2, 28.0 MHz splits a line by 1 mT. Vzz is the electric field gradient's principal value of largest size, and η is |Vxx − Vyy|/|Vzz|. In the methods other than HSE06, b and Vzz are from the principal values whose axes lie nearest to HSE06's. An atom's spin is the net spin, in electrons, of all the space that is nearer to it than to any other atom, so a vacancy's is shared among its neighbours. The parts by angular momentum are those within its PAW sphere, which misses much of a diffuse orbital and can take in some of a neighbour's. Places are in Å from the defect's middle. They and the axes are in the Cartesian frame of the primitive cell below. A small v is a vacancy.", "notes": ["In the search this charge was never the lowest, at any Fermi level in the gap, so it would be seen only out of equilibrium, as after light or irradiation."], "structure_in_HSE06": {"in_words": "One S lies between the sites, with 4 Si at 2.21 to 2.78 Å and 3 N at 2.72 to 2.83 Å. A 3-fold site of N is empty, 1.89 Å from the S.", "atoms_as_element_x_y_z_spin": ["S 0.92 -0.11 -0.19 0.14", "Si -0.81 1.01 -1.00 0.12", "Si -0.96 1.11 1.43 0.08", "Si -0.66 -1.62 0.14 0.35"]}, "spin_on_all_atoms_by_element": {"HSE06": {"N": 0.23, "S": 0.14, "Si": 0.63}, "DD-PBE0": {"N": 0.23, "S": 0.14, "Si": 0.63}, "r²SCAN": {"N": 0.23, "S": 0.14, "Si": 0.63}, "PBEsol": {"N": 0.25, "S": 0.13, "Si": 0.62}}, "isotopes": {"³³S": {"I": "3/2", "γ/2π_MHz/T": 3.272, "Q_barn": -0.0678, "natural_abundance_percent": 0.76, "tests_on_radicals": {"with s-like spin": {"all_electron_a_in_HSE06_MHz": 230, "VASP's_error_percent": {"HSE06": 1, "r²SCAN": -3, "PBEsol": 3}}, "with pure p spin": {"all_electron_a_in_HSE06_MHz": 34.3, "VASP's_error_percent": {"HSE06": -1, "r²SCAN": -18, "PBEsol": 18}}, "VASP's_error_in_b_in_HSE06_percent": 0}}, "²⁹Si": {"I": "1/2", "γ/2π_MHz/T": -8.465, "natural_abundance_percent": 4.6832, "tests_on_radicals": {"with s-like spin": {"all_electron_a_in_HSE06_MHz": -416, "VASP's_error_percent": {"HSE06": 1, "r²SCAN": -5, "PBEsol": 2}}, "with pure p spin": {"all_electron_a_in_HSE06_MHz": -145, "VASP's_error_percent": {"HSE06": 3, "r²SCAN": -15, "PBEsol": 8}}, "VASP's_error_in_b_in_HSE06_percent": -1}}, "¹⁴N": {"I": "1", "γ/2π_MHz/T": 3.078, "Q_barn": 0.02044, "natural_abundance_percent": 99.632, "tests_on_radicals": {"with s-like spin": {"all_electron_a_in_HSE06_MHz": 127, "VASP's_error_percent": {"HSE06": 2, "r²SCAN": 13, "PBEsol": 5}}, "with pure p spin": {"all_electron_a_in_HSE06_MHz": 26.2, "VASP's_error_percent": {"HSE06": 6, "r²SCAN": 67, "PBEsol": 22}}, "VASP's_error_in_b_in_HSE06_percent": 3}}}, "about_the_shells": "No symmetry was imposed on the runs. The approximate point group has those of the crystal's operations that keep the nearby atoms within 0.07 Å (0.2 Å in a flexible network, if its bonds match), and the main spins and their couplings within 15%, in HSE06 or on a mesh if one was run. Spins and tensors are averaged over it, since the supercell and its k-point often have less symmetry than the defect. Where they split like nuclei by more than that, the group found is too low. A shell is the nuclei of one element that lie about as far from the defect's middle and whose principal values match within about 5% of the largest, by symmetry or by chance. Its values are their mean, and its place, neighbours and axis are those of one of them. Only the defect's own atoms, those with the most spin and the most strongly coupled are given, and none that lies nearly as close to the defect's image in the next cell. The values are for one frozen structure, whose spin can be gathered on fewer atoms than ESR finds. A real centre that hops or tunnels between like distortions shows their average, and one on another of the host's sites may differ.", "approximate_point_group": "C1", "shells": [{"nucleus": "³³S", "count": 1, "role": "the defect's own", "place_Å": "0.92 -0.11 -0.19", "from_the_nearest_atom_with_the_most_spin_Å": 2.21, "neighbours": "2 Si at 2.21 to 2.22 Å", "spin_on_each_atom": {"HSE06": 0.137, "DD-PBE0": 0.137, "r²SCAN": 0.136, "PBEsol": 0.133}, "spin_in_its_sphere_in_HSE06": {"s": 0.003, "p": 0.081, "d": 0.004}, "isotropic_a_MHz": {"HSE06": 4.16, "DD-PBE0": 3.81, "r²SCAN": 8.85, "PBEsol": 3.1}, "axial_b_MHz": {"HSE06": 14.4, "DD-PBE0": 14.4, "r²SCAN": 13.5, "PBEsol": 13.6}, "principal_values_in_HSE06_MHz": [32.9, -10.9, -9.49], "axis_of_b_in_HSE06": "0.65 0.76 -0.03", "quadrupole_coupling_eQVzz/h_MHz": {"HSE06": 13.8, "DD-PBE0": 13.8, "r²SCAN": 13.0, "PBEsol": 12.8}, "η_in_HSE06": 0.22}, {"nucleus": "²⁹Si", "count": 1, "role": "the one with the most spin in HSE06", "place_Å": "-0.66 -1.62 0.14", "neighbours": "3 N at 1.79 to 1.80 Å and 1 S at 2.21 Å", "spin_on_each_atom": {"HSE06": 0.347, "DD-PBE0": 0.347, "r²SCAN": 0.349, "PBEsol": 0.312}, "spin_in_its_sphere_in_HSE06": {"s": 0.048, "p": 0.094, "d": 0.02}, "isotropic_a_MHz": {"HSE06": -444, "DD-PBE0": -443, "r²SCAN": -457, "PBEsol": -404}, "axial_b_MHz": {"HSE06": -33.7, "DD-PBE0": -33.7, "r²SCAN": -33.9, "PBEsol": -29.6}, "principal_values_in_HSE06_MHz": [-511, -415, -405], "axis_of_b_in_HSE06": "-0.49 0.87 -0.04"}, {"nucleus": "²⁹Si", "count": 1, "place_Å": "-0.81 1.01 -1.00", "from_the_nearest_atom_with_the_most_spin_Å": 2.87, "neighbours": "3 N at 1.80 to 1.87 Å, 1 S at 2.22 Å and 1 Si at 2.44 Å", "spin_on_each_atom": {"HSE06": 0.122, "DD-PBE0": 0.122, "r²SCAN": 0.122, "PBEsol": 0.119}, "spin_in_its_sphere_in_HSE06": {"s": 0.008, "p": 0.024, "d": 0.017}, "isotropic_a_MHz": {"HSE06": -72.3, "DD-PBE0": -72.3, "r²SCAN": -70.8, "PBEsol": -80.2}, "axial_b_MHz": {"HSE06": -10.0, "DD-PBE0": -10.0, "r²SCAN": -11.1, "PBEsol": -9.41}, "principal_values_in_HSE06_MHz": [-92.3, -63.3, -61.2], "axis_of_b_in_HSE06": "0.27 0.43 0.86"}, {"nucleus": "²⁹Si", "count": 1, "place_Å": "-2.53 -4.02 0.19", "from_the_nearest_atom_with_the_most_spin_Å": 3.04, "neighbours": "4 N at 1.71 to 1.75 Å", "spin_on_each_atom": {"HSE06": 0.018, "DD-PBE0": 0.018, "r²SCAN": 0.019, "PBEsol": 0.018}, "spin_in_its_sphere_in_HSE06": {"s": 0.007, "p": 0.008, "d": 0.002}, "isotropic_a_MHz": {"HSE06": -62.7, "DD-PBE0": -62.5, "r²SCAN": -65.8, "PBEsol": -65.9}, "axial_b_MHz": {"HSE06": -3.26, "DD-PBE0": -3.26, "r²SCAN": -3.35, "PBEsol": -2.96}, "principal_values_in_HSE06_MHz": [-69.2, -59.5, -59.3], "axis_of_b_in_HSE06": "-0.23 0.97 0.04"}, {"nucleus": "¹⁴N", "count": 1, "place_Å": "-2.32 -2.32 0.19", "from_the_nearest_atom_with_the_most_spin_Å": 1.8, "neighbours": "3 Si at 1.71 to 1.80 Å", "spin_on_each_atom": {"HSE06": 0.075, "DD-PBE0": 0.076, "r²SCAN": 0.074, "PBEsol": 0.07}, "spin_in_its_sphere_in_HSE06": {"s": 0.014, "p": 0.036}, "isotropic_a_MHz": {"HSE06": 44.5, "DD-PBE0": 44.5, "r²SCAN": 46.2, "PBEsol": 39.7}, "core's_part_of_a_in_HSE06_MHz": -1.93, "axial_b_MHz": {"HSE06": 3.03, "DD-PBE0": 3.04, "r²SCAN": 3.07, "PBEsol": 2.78}, "principal_values_in_HSE06_MHz": [50.5, 41.7, 41.1], "axis_of_b_in_HSE06": "0.69 0.72 -0.04", "quadrupole_coupling_eQVzz/h_MHz": {"HSE06": -2.37, "DD-PBE0": -2.38, "r²SCAN": -2.35, "PBEsol": -2.22}, "η_in_HSE06": 0.11}, {"nucleus": "²⁹Si", "count": 1, "place_Å": "-0.96 1.11 1.43", "from_the_nearest_atom_with_the_most_spin_Å": 3.03, "neighbours": "3 N at 1.77 to 1.85 Å and 1 Si at 2.44 Å", "spin_on_each_atom": {"HSE06": 0.082, "DD-PBE0": 0.082, "r²SCAN": 0.079, "PBEsol": 0.091}, "spin_in_its_sphere_in_HSE06": {"s": 0.003, "p": 0.015, "d": 0.013}, "isotropic_a_MHz": {"HSE06": -22.4, "DD-PBE0": -22.7, "r²SCAN": -17.0, "PBEsol": -45.4}, "axial_b_MHz": {"HSE06": -10.9, "DD-PBE0": -10.9, "r²SCAN": -12.3, "PBEsol": -9.51}, "principal_values_in_HSE06_MHz": [-44.2, -16.0, -6.92], "axis_of_b_in_HSE06": "-0.24 -0.34 0.91"}, {"nucleus": "²⁹Si", "count": 1, "place_Å": "1.25 2.61 3.09", "from_the_nearest_atom_with_the_most_spin_Å": 5.49, "neighbours": "4 N at 1.70 to 1.75 Å", "spin_on_each_atom": {"HSE06": 0.005, "DD-PBE0": 0.005, "r²SCAN": 0.006, "PBEsol": 0.006}, "spin_in_its_sphere_in_HSE06": {"s": 0.002, "p": 0.003}, "isotropic_a_MHz": {"HSE06": -19.5, "DD-PBE0": -19.5, "r²SCAN": -22.4, "PBEsol": -22.2}, "axial_b_MHz": {"HSE06": -1.09, "DD-PBE0": -1.09, "r²SCAN": -1.21, "PBEsol": -1.07}, "principal_values_in_HSE06_MHz": [-21.7, -18.5, -18.4], "axis_of_b_in_HSE06": "0.29 0.24 0.93"}, {"nucleus": "²⁹Si", "count": 1, "place_Å": "1.25 2.63 -2.71", "from_the_nearest_atom_with_the_most_spin_Å": 5.46, "neighbours": "4 N at 1.69 to 1.75 Å", "spin_on_each_atom": {"HSE06": 0.005, "DD-PBE0": 0.005, "r²SCAN": 0.005, "PBEsol": 0.006}, "spin_in_its_sphere_in_HSE06": {"s": 0.002, "p": 0.002}, "isotropic_a_MHz": {"HSE06": -18.1, "DD-PBE0": -18.1, "r²SCAN": -20.1, "PBEsol": -21.0}, "axial_b_MHz": {"HSE06": -1.03, "DD-PBE0": -1.04, "r²SCAN": -1.13, "PBEsol": -1.08}, "principal_values_in_HSE06_MHz": [-20.2, -17.2, -17.0], "axis_of_b_in_HSE06": "-0.23 -0.25 0.94"}], "agreement_between_methods": {"about": "Each is against HSE06. The overlap is 1 − Σ|s − s′|/Σ(|s| + |s′|) over all atoms, and is 1 where their spins are the same. The counts and the mean are over the shells above that have a principal value of 5 MHz or more in HSE06, and the mean is of the changes' sizes, in the principal value whose axis lies nearest to that of HSE06's largest. DD-PBE0 has nearly HSE06's share of exact exchange in this host, so their agreement is little test.", "DD-PBE0": {"overlap_of_the_atoms'_spins": 1.0, "shells_with_the_same_sign_of_a": "8 of 8", "same_strongest_shell": true, "mean_change_in_the_largest_principal_value_percent": 0}, "r²SCAN": {"overlap_of_the_atoms'_spins": 0.99, "shells_with_the_same_sign_of_a": "8 of 8", "same_strongest_shell": true, "mean_change_in_the_largest_principal_value_percent": 6}, "PBEsol": {"overlap_of_the_atoms'_spins": 0.95, "shells_with_the_same_sign_of_a": "8 of 8", "same_strongest_shell": true, "mean_change_in_the_largest_principal_value_percent": 14}}, "host_crystal": {"space_group": "P6_3/m", "primitive_cell_Å": ["0.0000 0.0000 -2.9061", "3.8027 -6.5865 0.0000", "-7.6055 0.0000 0.0000"], "supercell_matrix": [[0, 2, 1], [0, 1, -1], [-4, -1, 0]], "nearest_image_Å": 13.2}, "run_times": ["a rough start in PBEsol or PBEsol+U, an HSE06 relaxation, and the couplings in HSE06 and then in the three other methods, in VASP (168 atoms): 2,753 s on 16 vCPUs (AMD EPYC)."]}